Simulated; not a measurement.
{"formula": "MnCuAu6", "space_group": "C2/m", "property": "Bader charges", "method": {"name": "r²SCAN, with Bader's analysis of the density", "program": "our DFT code", "known_error": "In our tests on over 100 crystals, our DFT code's and VASP's mean charges of an element differed by 0.01 e in the median, and by about 0.3 e at most, in perchlorates, where our DFT code's match a calculation with all the electrons."}, "notes": ["Sites are numbered by element in the order of the structure's list, and are given only where an element's atoms differ by 0.05 e or more.", "A Bader charge is not an oxidation state: in a salt it's usually smaller, and in an alloy it also counts how the atoms share the space.", "Our own script averages the atoms' charges, and gives any maximum of the density on a bond between two like atoms of a non-metal or metalloid to those atoms.", "Electrons between the atoms, as in an electride, count as an atom's unless the density has a maximum there.", "The values leave out spin–orbit coupling.", "The remaining notes are on the crystal's structure and ground state.", "r²SCAN can give a metal moments that are too large, or that the real one lacks, and can choose the wrong order."], "values": {"mean_charges_e": {"Mn": 1.09, "Cu": 0.41, "Au": -0.25}, "charges_of_unlike_sites_e": {"Au1": -0.2, "Au2": -0.29, "Au3": -0.26}, "mean_basin_volumes_Å3": {"Mn": 11.0, "Cu": 11.6, "Au": 18.3}}, "structure": {"cell": {"a": 9.154, "b": 4.008, "c": 8.041, "beta": 116.17}, "sites": [["Mn", "2a", 0, 0, 0], ["Cu", "2c", 0, 0, 0.5], ["Au", "4i", 0.2492, 0, 0.3761], ["Au", "4i", 0.2511, 0, 0.8739], ["Au", "4i", 0.4994, 0, 0.2544]], "relaxed_in": "r²SCAN", "starting_structure": "a calculated one from the Alexandria database"}, "ground_state": {"method": "r²SCAN", "program": "our DFT code", "energy_above_hull_meV_per_atom": 21, "magnetic_order": "antiferromagnetic"}, "run_times": {"this_property": ["Our DFT code, r²SCAN single point with Bader charges (16 atoms, 405 k-points, spin-polarised): 66 s on 16 vCPUs (AMD EPYC)."]}}